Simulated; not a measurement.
{"formula": "WO3", "space_group": "P2_1/c", "property": "point defect", "of": {"defect": "Si on W's site"}, "method": {"name": "HSE06 supercell at one k-point, with the atoms relaxed from where r²SCAN left them after a search in PBEsol, and corrected for its size, with r²SCAN's changes of energy in a larger supercell of 160 atoms", "program": "VASP 6.6.1, with our DFT code for the band gap and the permittivities, and pydefect 0.10.1 for the correction", "known_error": "This sort of defect wasn't checked systematically, but donors' levels deeper than 0.1 eV were 0.3 eV from measured ones on average, and anion vacancies' 0.5 eV; those tests had no larger supercell and no relaxation in the hybrid. This method failed a later check on impurities of many sorts, though it would have passed without the cases in Ge. It missed 11 of 52 measured levels, and we allowed at most a fifth. With each missed one put at a band edge, it was off by 17% of the gap on average, and a guess of mid-gap by 24%. That leaves out 54 more, which it hadn't settled or hadn't been run for. Of the 33 in hosts other than Ge it missed 2, and was off by 9%, against that guess's 24%."}, "notes": ["Charges from +2 to −2 were calculated, in a supercell of 64 atoms whose images lie 10.4 Å apart. There, at one mean-value k-point, away from Γ, VASP relaxed 58 defect structures with PBEsol, and then, with r²SCAN, the best at each charge that the defect held. A relaxation stops, often at its first step in the second functional, once it is predicted to gain under 4 meV more in the first or 8 meV in the second, and that gain is counted. One that runs out of steps may have up to 50 meV left. The size correction (after Kumagai and Oba) uses a static permittivity of 10 to 60 by axis.", "This Si has no valence electron left to give once the defect's charge is −2, so at +2 the further holes are on the host's atoms. Only the nearest neighbours are listed, so longer bonds may be left out.", "In such a compound of W, HSE06's gap may be too wide as well as too narrow, and the levels' depths err with it.", "The remaining notes are on the crystal's structure and ground state.", "The gap in r²SCAN is typically 20 to 30% too narrow, by our tests."], "caution": "Some of these results are doubtful; see the notes after them.", "structure": {"cell": {"a": 5.285, "b": 5.193, "c": 7.742, "beta": 91.37}, "sites": [["W", "4e", 0.2458, 0.2351, 0.2139], ["O", "4e", 0.0395, 0.5372, 0.2827], ["O", "4e", 0.2482, 0.1849, 0.4941], ["O", "4e", 0.4687, 0.5315, 0.7173]], "relaxed_in": "r²SCAN", "starting_structure": "a calculated one from the Materials Project"}, "values": {"host_band_gap_eV": 3.08, "stable_charges": null, "transition_levels": [{"charges": "+2/-2", "above_valence_band_eV": null, "below_conduction_band_eV": null}]}, "ground_state": {"method": "r²SCAN", "program": "our DFT code", "energy_above_hull_meV_per_atom": 0, "magnetic_order": "none"}, "notes_on_the_results": {"notes": ["VASP then relaxed the perfect cell and six of the defect's structures in HSE06, on the same lattice. The perfect cell's atoms moved by up to 0.06 Å, which gained 0.16 eV, and the defect's structures were given the same moves beforehand. The valence-band top is the perfect cell's highest level, moved by r²SCAN's step from its k-point to the true top. The gap of 3.08 eV is HSE06's by our DFT code on r²SCAN's structure, less the 0.01 eV by which relaxing narrowed it at the cell's k-point. These values leave out spin–orbit coupling, which narrows the ground state's gap by 0.02 eV.", "The study in r²SCAN has these doubts. The closed shell at a charge of 0 came out unstable beside a stable open one, from whose structure it wasn't started. So a lower form or spin of it may have been missed, and its energy and levels aren't settled. That charge may be the lowest in mid-gap, so the energy there isn't settled. The hybrid started only from its structures, so a level beside a charge of 0 isn't settled here either.", "With r²SCAN, VASP also relaxed the states that are stable or nearly so in a larger supercell, of 160 atoms whose images lie 13.9 Å apart, and corrected them likewise. That changed their energies by −0.07 eV at +1, +0.02 eV at 0, −0.02 eV at −1 and −0.10 eV at −2. HSE06 wasn't run in that cell, and its energies at those charges are given the same changes.", "As the Fermi level rises through the gap, the defect's charge seems to go from +2 to −2. (+2/−2) isn't settled, and came out 1.46 eV above the valence-band top and 1.62 eV below the conduction-band bottom. It takes more than one electron at once (negative U), and there the charge +1 lies 0.04 eV higher, 0 lies 0.28 eV higher and −1 lies 0.50 eV higher.", "Counting from the valence-band top, the study from r²SCAN's energies, in HSE06's gap of 3.09 eV on r²SCAN's structure, has (+1/−2) at 1.37 eV. Not all of that study's levels are settled.", "At a charge of −2, it has 5 O at 1.68 to 1.83 Å, where W had 5 O at 1.74 to 1.99 Å. At a charge of +2, it has 4 O at 1.60 to 1.70 Å, where W had 5 O at 1.74 to 1.99 Å (of which 2 O are now 2.49 Å away), and lies 0.8 Å off the site, and one O atom has moved 1.9 Å off its site, and two O have formed a bond of 1.42 Å.", "At a charge of 0 it can rearrange, but the best such structure that was found misses being stable by 0.28 eV where it comes nearest: it has 6 O at 1.68 to 1.91 Å, where W had 5 O at 1.74 to 1.99 Å, and lies 0.5 Å off the site, and one O atom has moved 1.1 Å off its site, and two O have formed a bond of 1.50 Å.", "The defect's own relaxation in HSE06 gained 1.95 eV at +2, 0.07 eV at +1, 0.06 eV at 0, 0.07 eV at −1 and 0.04 eV at −2.", "The following capture's numbers are only for information, and aren't settled, since one of its two states isn't counted as stable. At a charge of +2 the defect can capture an electron from the conduction-band bottom, which frees 1.58 eV. Its luminescence isn't settled, since with the atoms held the charge of +1 didn't stay on the defect, so these numbers are only for information. The atoms then move, by 10.1 amu^½ Å in mass-weighted distance, and give 1.80 eV to phonons, which is more than that, so it gives off no light. Of that relaxation, 0.06 eV is the correction for the cell's size, mostly for the ions' polarisation beyond it. The motion and its forces are only those within the cell. By the forces that set off that motion, the phonons' mean energy is 14 meV, and so the Huang–Rhys factor is 127. The two states' parabolas cross 0.01 eV up, which is the classical barrier to capture without light. Any error in HSE06's gap passes into these energies. This capture is at the level (+2/+1), 1.50 eV above the valence-band top and 1.58 eV below the conduction-band bottom. That isn't among the levels above, since the state at a charge of +1 misses being stable by 0.04 eV where it comes nearest. In that state, with one unpaired electron and 90% of the atoms' spin on two O, it has 6 O at 1.64 to 1.94 Å, where W had 5 O at 1.74 to 1.99 Å, and lies 0.6 Å off the site, and one O atom has moved 1.2 Å off its site, and two O have formed a bond of 1.34 Å.", "No functional gave this defect settled charges or levels, so there are none to compare."]}, "run_times": {"this_property": ["Our DFT code, r²SCAN single point (16 atoms, 48 k-points): 5 s on 4 vCPUs (AMD EPYC).", "Our DFT code, HSE06 single point with band energies (16 atoms, 48 k-points, bands at 4 k-points): 72 s on 16 vCPUs (Intel Xeon).", "Our DFT code, r²SCAN single point with band energies (16 atoms, 96 k-points, bands at 4 k-points): 7 s on 4 vCPUs (AMD EPYC).", "Our DFT code, r²SCAN DFPT Γ-point phonons, permittivity and Born charges with their ground state (16 atoms, 72 k-points, further k-points of its own for the field's response): 84 s on 16 vCPUs (Intel Xeon).", "pydefect, finite-size charge corrections, 61 runs: 1 to 7 s each on 4 vCPUs (AMD EPYC), summing to 3.2 min.", "Its runs, timed or not, include those on the perfect crystal, and the semilocal search for the defect's structures."]}}